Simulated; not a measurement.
{"material": "amorphous In₀.₇La₀.₃O₁.₅ on 4H-SiC", "family": "amorphous insulators on GaN and silicon carbide", "design": {"channel": "4H-SiC", "host": "In", "guest": "La", "share": 0.3, "nitrogen": 0}, "what": "one periodic stack of amorphous In₀.₇La₀.₃O₁.₅ and 4H-SiC(0001), with two interfaces", "formula": "In28La12C120H24O72Si120", "method": "Quenched from the melt with the learned potential PET-MAD, and partly relaxed in r²SCAN with the channel's inner planes held. The barriers use this stack's line-up, HSE06 edges for the channel, and dielectric-dependent PBE0 edges for the vibrating glass. The channel is two mirrored halves, whose backs are capped with hydrogen and face each other across a gap.", "check_against_measurements": {"summary": "Barriers for holes were compared with 18 photoemission values from three groups, mostly of simple oxides on GaN. A change of insulator within one group's values was 0.63 eV off, against 1.03 eV for predicting no change, but among the metal oxides alone it was hardly better than predicting no change. Barriers for electrons failed the same check (1.6 eV off, no better than no change), and oxynitrides, the interface's own dipole and the other properties are unchecked.", "properties": {"barrier for holes": {"bar": "missed, with an error in a change of 0.63 eV, where 0.5 was allowed and predicting no change gives 1.03", "least_change_taken_as_resolved": "0.65 eV"}}, "failed": {"barrier for electrons": "an error in a change of 1.63 eV, against a bar of 0.50 and 1.60 for predicting no change"}}, "known_limit": "Against 12 measured cases on GaN and SiC, ten of this method's conduction edges were within about 0.8 eV, as often high as low. MgO's was about 3 eV too low, and that of an oxide of Al and Ti 1.5 eV too high. So a change in the barrier for electrons between insulators was no better than predicting none.", "caveats": ["By our own rule, a cell is partly crystallised if its cations' strongest Bragg peak is over half a perfect crystal's. Glassy ones have 0.15 to 0.4 of it, and some lie between.", "The hybrid's gaps of these glasses can miss those of real films by about 2 eV either way. Silica's is 9.9 eV against a measured 8.9 (Afanas'ev and Stesmans, 2000), and MgO's barriers on GaN are 2.3 eV for holes and 0.1 for electrons, against a measured 1.2 and 2.8 (Supardan and colleagues, 2019)."], "quench_ps": 13.8, "partly_crystallised": false, "strongest_bragg_peak_of_the_cations": 0.217, "barriers_ev": {"electrons": -1.501, "holes": 1.686}, "r2scan_gap_at_one_k_point_ev": 0.941, "largest_force_left_ev_angstrom": 0.439, "structure_from_learned_potential": {"lattice_angstrom": [[9.228, 5.328, 0.0], [-9.228, 5.328, 0.0], [0.0, 0.0, 46.851]], "sites_fractional": [["Si", 0.0011, 0.5029, 0.5861], ["Si", 0.1687, 0.8352, 0.5842], ["Si", 0.0017, 0.0006, 0.5874], ["Si", 0.1665, 0.3339, 0.5867], ["Si", 0.3357, 0.6698, 0.5858], ["Si", 0.3333, 0.1667, 0.5839], ["Si", 0.5023, 0.5032, 0.5871], ["Si", 0.6679, 0.8355, 0.586], ["Si", 0.4994, 0.0018, 0.5831], ["Si", 0.667, 0.3329, 0.5866], ["Si", 0.8316, 0.6658, 0.5848], ["Si", 0.8376, 0.1673, 0.5852], ["C", 0.169, 0.6679, 0.5714], ["C", 0.3335, 0.0008, 0.5699], ["C", 0.1656, 0.1678, 0.5719], ["C", 0.3344, 0.5012, 0.573], ["C", 0.5005, 0.8343, 0.5713], ["C", 0.5023, 0.3362, 0.5723], ["C", 0.6661, 0.6677, 0.5716], ["C", 0.836, 0.0006, 0.572], ["C", 0.6697, 0.1686, 0.5719], ["C", 0.8325, 0.4989, 0.5719], ["C", 0.0, 0.834, 0.572], ["C", 0.0017, 0.3353, 0.5719], ["Si", 0.1671, 0.6666, 0.5315], ["Si", 0.333, 0.9998, 0.5307], ["Si", 0.1657, 0.1668, 0.5318], ["Si", 0.3334, 0.5, 0.5321], ["Si", 0.4998, 0.833, 0.5314], ["Si", 0.5009, 0.3346, 0.5319], ["Si", 0.6662, 0.6667, 0.5317], ["Si", 0.8341, 1.0, 0.5318], ["Si", 0.6676, 0.1675, 0.5315], ["Si", 0.8329, 0.4994, 0.5317], ["Si", 0.9997, 0.8338, 0.5317], ["Si", 0.0004, 0.3337, 0.5318], ["C", 0.1667, 0.5, 0.5179], ["C", 0.3333, 0.8333, 0.5179], ["C", 0.1667, 1.0, 0.5179], ["C", 0.3333, 0.3333, 0.5179], ["C", 0.5, 0.6667, 0.5179], ["C", 0.5, 0.1667, 0.5179], ["C", 0.6667, 0.5, 0.5179], ["C", 0.8333, 0.8333, 0.5179], ["C", 0.6667, 1.0, 0.5179], ["C", 0.8333, 0.3333, 0.5179], ["C", 0.0, 0.6667, 0.5179], ["C", 0.0, 0.1667, 0.5179], ["Si", 0.1667, 0.5, 0.4774], ["Si", 0.3333, 0.8333, 0.4774], ["Si", 0.1667, 1.0, 0.4774], ["Si", 0.3333, 0.3333, 0.4774], ["Si", 0.5, 0.6667, 0.4774], ["Si", 0.5, 0.1667, 0.4774], ["Si", 0.6667, 0.5, 0.4774], ["Si", 0.8333, 0.8333, 0.4774], ["Si", 0.6667, 1.0, 0.4774], ["Si", 0.8333, 0.3333, 0.4774], ["Si", 0.0, 0.6667, 0.4774], ["Si", 0.0, 0.1667, 0.4774], ["C", 0.1667, 0.6667, 0.464], ["C", 0.3333, 0.0, 0.464], ["C", 0.1667, 0.1667, 0.464], ["C", 0.3333, 0.5, 0.464], ["C", 0.5, 0.8333, 0.464], ["C", 0.5, 0.3333, 0.464], ["C", 0.6667, 0.6667, 0.464], ["C", 0.8333, 0.0, 0.464], ["C", 0.6667, 0.1667, 0.464], ["C", 0.8333, 0.5, 0.464], ["C", 0.0, 0.8333, 0.464], ["C", 0.0, 0.3333, 0.464], ["Si", 0.1667, 0.6667, 0.4237], ["Si", 0.3333, 0.0, 0.4237], ["Si", 0.1667, 0.1667, 0.4237], ["Si", 0.3333, 0.5, 0.4237], ["Si", 0.5, 0.8333, 0.4237], ["Si", 0.5, 0.3333, 0.4237], ["Si", 0.6667, 0.6667, 0.4237], ["Si", 0.8333, 0.0, 0.4237], ["Si", 0.6667, 0.1667, 0.4237], ["Si", 0.8333, 0.5, 0.4237], ["Si", 0.0, 0.8333, 0.4237], ["Si", 0.0, 0.3333, 0.4237], ["C", 1.0, 0.5, 0.4104], ["C", 0.1667, 0.8333, 0.4104], ["C", 0.0, 0.0, 0.4104], ["C", 0.1667, 0.3333, 0.4104], ["C", 0.3333, 0.6667, 0.4104], ["C", 0.3333, 0.1667, 0.4104], ["C", 0.5, 0.5, 0.4104], ["C", 0.6667, 0.8333, 0.4104], ["C", 0.5, 1.0, 0.4104], ["C", 0.6667, 0.3333, 0.4104], ["C", 0.8333, 0.6667, 0.4104], ["C", 0.8333, 0.1667, 0.4104], ["Si", 1.0, 0.5, 0.37], ["Si", 0.1667, 0.8333, 0.37], ["Si", 0.0, 0.0, 0.37], ["Si", 0.1667, 0.3333, 0.37], ["Si", 0.3333, 0.6667, 0.37], ["Si", 0.3333, 0.1667, 0.37], ["Si", 0.5, 0.5, 0.37], ["Si", 0.6667, 0.8333, 0.37], ["Si", 0.5, 1.0, 0.37], ["Si", 0.6667, 0.3333, 0.37], ["Si", 0.8333, 0.6667, 0.37], ["Si", 0.8333, 0.1667, 0.37], ["C", 0.1667, 0.6667, 0.3565], ["C", 0.3333, 0.0, 0.3565], ["C", 0.1667, 0.1667, 0.3565], ["C", 0.3333, 0.5, 0.3565], ["C", 0.5, 0.8333, 0.3565], ["C", 0.5, 0.3333, 0.3565], ["C", 0.6667, 0.6667, 0.3565], ["C", 0.8333, 0.0, 0.3565], ["C", 0.6667, 0.1667, 0.3565], ["C", 0.8333, 0.5, 0.3565], ["C", 0.0, 0.8333, 0.3565], ["C", 0.0, 0.3333, 0.3565], ["H", 0.1667, 0.6667, 0.3337], ["H", 0.3333, 0.0, 0.3337], ["H", 0.1667, 0.1667, 0.3337], ["H", 0.3333, 0.5, 0.3337], ["H", 0.5, 0.8333, 0.3337], ["H", 0.5, 0.3333, 0.3337], ["H", 0.6667, 0.6667, 0.3337], ["H", 0.8333, 0.0, 0.3337], ["H", 0.6667, 0.1667, 0.3337], ["H", 0.8333, 0.5, 0.3337], ["H", 0.0, 0.8333, 0.3337], ["H", 0.0, 0.3333, 0.3337], ["Si", 0.002, 0.5028, 0.9993], ["Si", 0.1664, 0.8361, 0.0016], ["Si", 0.0012, 0.9999, 0.9998], ["Si", 0.1619, 0.3293, 0.9993], ["Si", 0.3321, 0.6683, 0.0004], ["Si", 0.3322, 0.1678, 0.9987], ["Si", 0.5039, 0.5056, 0.9985], ["Si", 0.6683, 0.8356, 0.9987], ["Si", 0.499, 0.9995, 0.9988], ["Si", 0.6662, 0.3317, 0.9982], ["Si", 0.8317, 0.6664, 0.9993], ["Si", 0.8333, 0.1671, 0.9995], ["C", 0.1653, 0.6676, 0.0145], ["C", 0.3347, 0.0029, 0.0137], ["C", 0.1663, 0.1666, 0.0139], ["C", 0.332, 0.499, 0.0125], ["C", 0.5005, 0.8338, 0.0133], ["C", 0.5008, 0.3354, 0.0122], ["C", 0.6675, 0.6692, 0.0136], ["C", 0.8347, 0.0016, 0.0133], ["C", 0.666, 0.1662, 0.013], ["C", 0.8331, 0.4993, 0.0128], ["C", 0.9978, 0.8329, 0.0139], ["C", 0.9991, 0.335, 0.0133], ["Si", 0.1666, 0.6665, 0.0539], ["Si", 0.334, 0.0011, 0.0535], ["Si", 0.1667, 0.1666, 0.0535], ["Si", 0.3332, 0.4999, 0.053], ["Si", 0.4999, 0.8332, 0.0533], ["Si", 0.5002, 0.3338, 0.0527], ["Si", 0.6668, 0.6671, 0.0533], ["Si", 0.8335, 0.0002, 0.0533], ["Si", 0.6664, 0.1666, 0.0531], ["Si", 0.8332, 0.4996, 0.0531], ["Si", 0.9992, 0.8332, 0.0537], ["Si", 0.9997, 0.3336, 0.0533], ["C", 0.1667, 0.5, 0.0671], ["C", 0.3333, 0.8333, 0.0671], ["C", 0.1667, 1.0, 0.0671], ["C", 0.3333, 0.3333, 0.0671], ["C", 0.5, 0.6667, 0.0671], ["C", 0.5, 0.1667, 0.0671], ["C", 0.6667, 0.5, 0.0671], ["C", 0.8333, 0.8333, 0.0671], ["C", 0.6667, 1.0, 0.0671], ["C", 0.8333, 0.3333, 0.0671], ["C", 0.0, 0.6667, 0.0671], ["C", 0.0, 0.1667, 0.0671], ["Si", 0.1667, 0.5, 0.1075], ["Si", 0.3333, 0.8333, 0.1075], ["Si", 0.1667, 1.0, 0.1075], ["Si", 0.3333, 0.3333, 0.1075], ["Si", 0.5, 0.6667, 0.1075], ["Si", 0.5, 0.1667, 0.1075], ["Si", 0.6667, 0.5, 0.1075], ["Si", 0.8333, 0.8333, 0.1075], ["Si", 0.6667, 1.0, 0.1075], ["Si", 0.8333, 0.3333, 0.1075], ["Si", 0.0, 0.6667, 0.1075], ["Si", 0.0, 0.1667, 0.1075], ["C", 0.1667, 0.6667, 0.1209], ["C", 0.3333, 0.0, 0.1209], ["C", 0.1667, 0.1667, 0.1209], ["C", 0.3333, 0.5, 0.1209], ["C", 0.5, 0.8333, 0.1209], ["C", 0.5, 0.3333, 0.1209], ["C", 0.6667, 0.6667, 0.1209], ["C", 0.8333, 0.0, 0.1209], ["C", 0.6667, 0.1667, 0.1209], ["C", 0.8333, 0.5, 0.1209], ["C", 0.0, 0.8333, 0.1209], ["C", 0.0, 0.3333, 0.1209], ["Si", 0.1667, 0.6667, 0.1612], ["Si", 0.3333, 0.0, 0.1612], ["Si", 0.1667, 0.1667, 0.1612], ["Si", 0.3333, 0.5, 0.1612], ["Si", 0.5, 0.8333, 0.1612], ["Si", 0.5, 0.3333, 0.1612], ["Si", 0.6667, 0.6667, 0.1612], ["Si", 0.8333, 0.0, 0.1612], ["Si", 0.6667, 0.1667, 0.1612], ["Si", 0.8333, 0.5, 0.1612], ["Si", 0.0, 0.8333, 0.1612], ["Si", 0.0, 0.3333, 0.1612], ["C", 1.0, 0.5, 0.1745], ["C", 0.1667, 0.8333, 0.1745], ["C", 0.0, 0.0, 0.1745], ["C", 0.1667, 0.3333, 0.1745], ["C", 0.3333, 0.6667, 0.1745], ["C", 0.3333, 0.1667, 0.1745], ["C", 0.5, 0.5, 0.1745], ["C", 0.6667, 0.8333, 0.1745], ["C", 0.5, 1.0, 0.1745], ["C", 0.6667, 0.3333, 0.1745], ["C", 0.8333, 0.6667, 0.1745], ["C", 0.8333, 0.1667, 0.1745], ["Si", 1.0, 0.5, 0.215], ["Si", 0.1667, 0.8333, 0.215], ["Si", 0.0, 0.0, 0.215], ["Si", 0.1667, 0.3333, 0.215], ["Si", 0.3333, 0.6667, 0.215], ["Si", 0.3333, 0.1667, 0.215], ["Si", 0.5, 0.5, 0.215], ["Si", 0.6667, 0.8333, 0.215], ["Si", 0.5, 1.0, 0.215], ["Si", 0.6667, 0.3333, 0.215], ["Si", 0.8333, 0.6667, 0.215], ["Si", 0.8333, 0.1667, 0.215], ["C", 0.1667, 0.6667, 0.2284], ["C", 0.3333, 0.0, 0.2284], ["C", 0.1667, 0.1667, 0.2284], ["C", 0.3333, 0.5, 0.2284], ["C", 0.5, 0.8333, 0.2284], ["C", 0.5, 0.3333, 0.2284], ["C", 0.6667, 0.6667, 0.2284], ["C", 0.8333, 0.0, 0.2284], ["C", 0.6667, 0.1667, 0.2284], ["C", 0.8333, 0.5, 0.2284], ["C", 0.0, 0.8333, 0.2284], ["C", 0.0, 0.3333, 0.2284], ["H", 0.1667, 0.6667, 0.2513], ["H", 0.3333, 0.0, 0.2513], ["H", 0.1667, 0.1667, 0.2513], ["H", 0.3333, 0.5, 0.2513], ["H", 0.5, 0.8333, 0.2513], ["H", 0.5, 0.3333, 0.2513], ["H", 0.6667, 0.6667, 0.2513], ["H", 0.8333, 0.0, 0.2513], ["H", 0.6667, 0.1667, 0.2513], ["H", 0.8333, 0.5, 0.2513], ["H", 0.0, 0.8333, 0.2513], ["H", 0.0, 0.3333, 0.2513], ["O", 0.0166, 0.5192, 0.9642], ["O", 0.2208, 0.9705, 0.7811], ["La", 0.0183, 0.7742, 0.8756], ["In", 0.1583, 0.5103, 0.6479], ["O", 0.1975, 0.2129, 0.6792], ["O", 0.6795, 0.9361, 0.7224], ["In", 0.6699, 0.1343, 0.6442], ["La", 0.7673, 0.6312, 0.7194], ["In", 0.3351, 0.8621, 0.7701], ["In", 0.5332, 0.9997, 0.7072], ["In", 0.9236, 0.2788, 0.884], ["O", 0.103, 0.2816, 0.9046], ["La", 0.4259, 0.547, 0.8571], ["O", 0.5399, 0.0978, 0.7466], ["O", 0.5125, 0.944, 0.7986], ["O", 0.6733, 0.8396, 0.9646], ["O", 0.6737, 0.3262, 0.9635], ["O", 0.348, 0.2895, 0.854], ["O", 0.8383, 0.6255, 0.9076], ["O", 0.7839, 0.3217, 0.9097], ["O", 0.85, 0.6479, 0.7702], ["In", 0.1986, 0.9895, 0.9353], ["O", 0.9933, 0.861, 0.7031], ["O", 0.0079, 0.3413, 0.6729], ["In", 0.038, 0.2891, 0.817], ["In", 0.3367, 0.8603, 0.6468], ["In", 0.1225, 0.6069, 0.8283], ["O", 0.8906, 0.6736, 0.8312], ["O", 0.3134, 0.1913, 0.7318], ["O", 0.5165, 0.3781, 0.6794], ["O", 0.5593, 0.6022, 0.8158], ["O", 0.3263, 0.1504, 0.6174], ["O", 0.1477, 0.3167, 0.9651], ["In", 0.2095, 0.9879, 0.7129], ["In", 0.3774, 0.823, 0.8902], ["In", 0.0119, 0.1623, 0.6515], ["O", 0.3312, 0.0172, 0.6749], ["O", 0.3408, 0.6762, 0.6214], ["O", 0.6824, 0.1972, 0.685], ["In", 0.3591, 0.4025, 0.7038], ["La", 0.9829, 0.8966, 0.7995], ["In", 0.2482, 0.6945, 0.9486], ["O", 0.117, 0.9828, 0.8428], ["O", 0.6661, 0.842, 0.6199], ["O", 0.53, 0.7981, 0.8659], ["O", 0.969, 0.4138, 0.8475], ["O", 0.8432, 0.1664, 0.6203], ["O", 0.5087, 0.5106, 0.6221], ["La", 0.652, 0.9978, 0.8392], ["La", 0.3645, 0.1409, 0.817], ["O", 0.5275, 0.4884, 0.7373], ["O", 0.5063, 0.0416, 0.9021], ["In", 0.7125, 0.5461, 0.8056], ["O", 0.1611, 0.3349, 0.6218], ["O", 0.3865, 0.7088, 0.7508], ["O", 0.7963, 0.0671, 0.9086], ["O", 0.0053, 0.9994, 0.6222], ["La", 0.3314, 0.3844, 0.9303], ["La", 0.3884, 0.5358, 0.7772], ["O", 0.8446, 0.5502, 0.6769], ["In", 0.5403, 0.7142, 0.6531], ["O", 0.3069, 0.1679, 0.9068], ["O", 0.1358, 0.6619, 0.7862], ["O", 0.836, 0.1661, 0.9648], ["La", 0.7354, 0.0577, 0.7665], ["La", 0.5395, 0.2668, 0.8855], ["In", 0.2519, 0.6453, 0.7131], ["O", 0.8236, 0.6573, 0.965], ["O", 0.7598, 0.405, 0.7342], ["O", 0.3506, 0.5725, 0.6801], ["In", 0.5396, 0.2926, 0.747], ["La", 0.6927, 0.7116, 0.9272], ["O", 0.0058, 0.5139, 0.6201], ["O", 0.4963, 0.9939, 0.9645], ["O", 0.3451, 0.6385, 0.9155], ["O", 0.1727, 0.2236, 0.7951], ["In", 0.1397, 0.1379, 0.874], ["O", 0.1751, 0.6928, 0.6711], ["O", 0.3251, 0.1688, 0.9643], ["O", 0.1733, 0.8389, 0.6187], ["O", 0.3051, 0.8665, 0.7236], ["O", 0.5309, 0.5046, 0.8991], ["O", 0.1676, 0.8344, 0.9674], ["O", 0.9446, 0.0328, 0.7447], ["O", 0.8261, 0.6591, 0.6193], ["In", 0.8711, 0.9915, 0.7002], ["O", 0.2266, 0.4127, 0.7362], ["O", 0.7007, 0.6958, 0.6743], ["O", 0.5555, 0.161, 0.8452], ["O", 0.8133, 0.9796, 0.8045], ["In", 0.9692, 0.1163, 0.9357], ["O", 0.0206, 0.9674, 0.9073], ["La", 0.9963, 0.7804, 0.6548], ["In", 0.9486, 0.506, 0.7643], ["In", 0.8414, 0.495, 0.9391], ["O", 0.9613, 0.1541, 0.8529], ["O", 0.5313, 0.9046, 0.6671], ["In", 0.6721, 0.5014, 0.6484], ["O", 0.2251, 0.7687, 0.8567], ["O", 0.0087, 0.9952, 0.9652], ["O", 0.0372, 0.5452, 0.7239], ["O", 0.511, 0.5206, 0.9642], ["O", 0.9179, 0.3098, 0.7827], ["O", 0.6626, 0.3236, 0.622], ["O", 0.4957, 0.009, 0.6178], ["In", 0.8744, 0.3912, 0.6966], ["In", 0.3611, 0.208, 0.657], ["O", 0.1988, 0.806, 0.915], ["In", 0.6606, 0.1127, 0.9348], ["In", 0.1395, 0.206, 0.7519], ["O", 0.55, 0.3453, 0.7906], ["O", 0.2413, 0.4971, 0.8209]]}, "structure_after_r2scan": {"lattice_angstrom": [[9.228, 5.328, 0.0], [-9.228, 5.328, 0.0], [0.0, 0.0, 46.851]], "sites_fractional": [["Si", 0.9995, 0.5029, 0.5858], ["Si", 0.167, 0.8348, 0.5845], ["Si", 0.9997, 0.998, 0.5861], ["Si", 0.167, 0.3341, 0.5853], ["Si", 0.3347, 0.6691, 0.5853], ["Si", 0.3339, 0.1687, 0.5853], ["Si", 0.5023, 0.5054, 0.5867], ["Si", 0.6677, 0.8362, 0.5856], ["Si", 0.4954, 0.9987, 0.5826], ["Si", 0.6666, 0.3304, 0.5845], ["Si", 0.8276, 0.6621, 0.5852], ["Si", 0.8343, 0.1658, 0.5834], ["C", 0.1679, 0.668, 0.5718], ["C", 0.331, 0.0015, 0.5707], ["C", 0.1658, 0.1667, 0.5723], ["C", 0.334, 0.5011, 0.5728], ["C", 0.4997, 0.8333, 0.5713], ["C", 0.5015, 0.3368, 0.5725], ["C", 0.6657, 0.6685, 0.5717], ["C", 0.8351, 0.0001, 0.5715], ["C", 0.6663, 0.1648, 0.5711], ["C", 0.8319, 0.4984, 0.5716], ["C", 0.9974, 0.8307, 0.5725], ["C", 0.0007, 0.3351, 0.5719], ["Si", 0.167, 0.6669, 0.5314], ["Si", 0.3324, 0.0002, 0.5309], ["Si", 0.1662, 0.1665, 0.5316], ["Si", 0.3337, 0.5002, 0.5317], ["Si", 0.4997, 0.8327, 0.5312], ["Si", 0.5004, 0.3347, 0.5317], ["Si", 0.6663, 0.6668, 0.5315], ["Si", 0.8339, 0.9996, 0.5313], ["Si", 0.6668, 0.1665, 0.5308], ["Si", 0.8331, 0.4997, 0.5314], ["Si", 0.9992, 0.8328, 0.5317], ["Si", 0.0003, 0.3338, 0.5314], ["C", 0.1667, 0.5, 0.5179], ["C", 0.3333, 0.8333, 0.5179], ["C", 0.1667, 1.0, 0.5179], ["C", 0.3333, 0.3333, 0.5179], ["C", 0.5, 0.6667, 0.5179], ["C", 0.5, 0.1667, 0.5179], ["C", 0.6667, 0.5, 0.5179], ["C", 0.8333, 0.8333, 0.5179], ["C", 0.6667, 1.0, 0.5179], ["C", 0.8333, 0.3333, 0.5179], ["C", 0.0, 0.6667, 0.5179], ["C", 0.0, 0.1667, 0.5179], ["Si", 0.1667, 0.5, 0.4774], ["Si", 0.3333, 0.8333, 0.4774], ["Si", 0.1667, 1.0, 0.4774], ["Si", 0.3333, 0.3333, 0.4774], ["Si", 0.5, 0.6667, 0.4774], ["Si", 0.5, 0.1667, 0.4774], ["Si", 0.6667, 0.5, 0.4774], ["Si", 0.8333, 0.8333, 0.4774], ["Si", 0.6667, 1.0, 0.4774], ["Si", 0.8333, 0.3333, 0.4774], ["Si", 0.0, 0.6667, 0.4774], ["Si", 0.0, 0.1667, 0.4774], ["C", 0.1667, 0.6667, 0.464], ["C", 0.3333, 0.0, 0.464], ["C", 0.1667, 0.1667, 0.464], ["C", 0.3333, 0.5, 0.464], ["C", 0.5, 0.8333, 0.464], ["C", 0.5, 0.3333, 0.464], ["C", 0.6667, 0.6667, 0.464], ["C", 0.8333, 0.0, 0.464], ["C", 0.6667, 0.1667, 0.464], ["C", 0.8333, 0.5, 0.464], ["C", 0.0, 0.8333, 0.464], ["C", 0.0, 0.3333, 0.464], ["Si", 0.1667, 0.6667, 0.4237], ["Si", 0.3333, 0.0, 0.4237], ["Si", 0.1667, 0.1667, 0.4237], ["Si", 0.3333, 0.5, 0.4237], ["Si", 0.5, 0.8333, 0.4237], ["Si", 0.5, 0.3333, 0.4237], ["Si", 0.6667, 0.6667, 0.4237], ["Si", 0.8333, 0.0, 0.4237], ["Si", 0.6667, 0.1667, 0.4237], ["Si", 0.8333, 0.5, 0.4237], ["Si", 0.0, 0.8333, 0.4237], ["Si", 0.0, 0.3333, 0.4237], ["C", 1.0, 0.5, 0.4104], ["C", 0.1667, 0.8333, 0.4104], ["C", 0.0, 0.0, 0.4104], ["C", 0.1667, 0.3333, 0.4104], ["C", 0.3333, 0.6667, 0.4104], ["C", 0.3333, 0.1667, 0.4104], ["C", 0.5, 0.5, 0.4104], ["C", 0.6667, 0.8333, 0.4104], ["C", 0.5, 1.0, 0.4104], ["C", 0.6667, 0.3333, 0.4104], ["C", 0.8333, 0.6667, 0.4104], ["C", 0.8333, 0.1667, 0.4104], ["Si", 1.0, 0.5, 0.37], ["Si", 0.1667, 0.8333, 0.37], ["Si", 0.0, 0.0, 0.37], ["Si", 0.1667, 0.3333, 0.37], ["Si", 0.3333, 0.6667, 0.37], ["Si", 0.3333, 0.1667, 0.37], ["Si", 0.5, 0.5, 0.37], ["Si", 0.6667, 0.8333, 0.37], ["Si", 0.5, 1.0, 0.37], ["Si", 0.6667, 0.3333, 0.37], ["Si", 0.8333, 0.6667, 0.37], ["Si", 0.8333, 0.1667, 0.37], ["C", 0.1667, 0.6667, 0.3565], ["C", 0.3333, 0.0, 0.3565], ["C", 0.1667, 0.1667, 0.3565], ["C", 0.3333, 0.5, 0.3565], ["C", 0.5, 0.8333, 0.3565], ["C", 0.5, 0.3333, 0.3565], ["C", 0.6667, 0.6667, 0.3565], ["C", 0.8333, 0.0, 0.3565], ["C", 0.6667, 0.1667, 0.3565], ["C", 0.8333, 0.5, 0.3565], ["C", 0.0, 0.8333, 0.3565], ["C", 0.0, 0.3333, 0.3565], ["H", 0.1667, 0.6667, 0.3337], ["H", 0.3333, 0.0, 0.3337], ["H", 0.1667, 0.1667, 0.3337], ["H", 0.3333, 0.5, 0.3337], ["H", 0.5, 0.8333, 0.3337], ["H", 0.5, 0.3333, 0.3337], ["H", 0.6667, 0.6667, 0.3337], ["H", 0.8333, 0.0, 0.3337], ["H", 0.6667, 0.1667, 0.3337], ["H", 0.8333, 0.5, 0.3337], ["H", 0.0, 0.8333, 0.3337], ["H", 0.0, 0.3333, 0.3337], ["Si", 0.9993, 0.4981, 0.9995], ["Si", 0.1682, 0.8374, 0.0015], ["Si", 0.0022, 0.9991, 0.9997], ["Si", 0.16, 0.327, 0.9996], ["Si", 0.3368, 0.6663, 0.0078], ["Si", 0.3323, 0.1679, 0.9987], ["Si", 0.5067, 0.5047, 0.9987], ["Si", 0.6712, 0.8347, 0.9987], ["Si", 0.4984, 0.9997, 0.9987], ["Si", 0.6655, 0.3293, 0.9985], ["Si", 0.8323, 0.6645, 0.9991], ["Si", 0.8325, 0.1652, 0.9995], ["C", 0.1674, 0.6662, 0.0132], ["C", 0.3347, 0.0022, 0.0134], ["C", 0.1666, 0.166, 0.0137], ["C", 0.3328, 0.4967, 0.0125], ["C", 0.5024, 0.8341, 0.0131], ["C", 0.5011, 0.3346, 0.0121], ["C", 0.6689, 0.6686, 0.0134], ["C", 0.8355, 0.0006, 0.013], ["C", 0.6655, 0.1642, 0.0129], ["C", 0.8334, 0.498, 0.0126], ["C", 0.9991, 0.8313, 0.0134], ["C", 0.9985, 0.3335, 0.0132], ["Si", 0.1662, 0.6663, 0.0547], ["Si", 0.334, 0.0017, 0.0535], ["Si", 0.1662, 0.1661, 0.0535], ["Si", 0.3333, 0.4985, 0.0541], ["Si", 0.5014, 0.8343, 0.0542], ["Si", 0.5006, 0.3335, 0.0528], ["Si", 0.6677, 0.667, 0.0533], ["Si", 0.8341, 1.0, 0.0532], ["Si", 0.6662, 0.1664, 0.0532], ["Si", 0.8326, 0.4988, 0.0531], ["Si", 0.9993, 0.8335, 0.0535], ["Si", 0.9987, 0.3325, 0.0535], ["C", 0.1667, 0.5, 0.0671], ["C", 0.3333, 0.8333, 0.0671], ["C", 0.1667, 1.0, 0.0671], ["C", 0.3333, 0.3333, 0.0671], ["C", 0.5, 0.6667, 0.0671], ["C", 0.5, 0.1667, 0.0671], ["C", 0.6667, 0.5, 0.0671], ["C", 0.8333, 0.8333, 0.0671], ["C", 0.6667, 1.0, 0.0671], ["C", 0.8333, 0.3333, 0.0671], ["C", 0.0, 0.6667, 0.0671], ["C", 0.0, 0.1667, 0.0671], ["Si", 0.1667, 0.5, 0.1075], ["Si", 0.3333, 0.8333, 0.1075], ["Si", 0.1667, 1.0, 0.1075], ["Si", 0.3333, 0.3333, 0.1075], ["Si", 0.5, 0.6667, 0.1075], ["Si", 0.5, 0.1667, 0.1075], ["Si", 0.6667, 0.5, 0.1075], ["Si", 0.8333, 0.8333, 0.1075], ["Si", 0.6667, 1.0, 0.1075], ["Si", 0.8333, 0.3333, 0.1075], ["Si", 0.0, 0.6667, 0.1075], ["Si", 0.0, 0.1667, 0.1075], ["C", 0.1667, 0.6667, 0.1209], ["C", 0.3333, 0.0, 0.1209], ["C", 0.1667, 0.1667, 0.1209], ["C", 0.3333, 0.5, 0.1209], ["C", 0.5, 0.8333, 0.1209], ["C", 0.5, 0.3333, 0.1209], ["C", 0.6667, 0.6667, 0.1209], ["C", 0.8333, 0.0, 0.1209], ["C", 0.6667, 0.1667, 0.1209], ["C", 0.8333, 0.5, 0.1209], ["C", 0.0, 0.8333, 0.1209], ["C", 0.0, 0.3333, 0.1209], ["Si", 0.1667, 0.6667, 0.1612], ["Si", 0.3333, 0.0, 0.1612], ["Si", 0.1667, 0.1667, 0.1612], ["Si", 0.3333, 0.5, 0.1612], ["Si", 0.5, 0.8333, 0.1612], ["Si", 0.5, 0.3333, 0.1612], ["Si", 0.6667, 0.6667, 0.1612], ["Si", 0.8333, 0.0, 0.1612], ["Si", 0.6667, 0.1667, 0.1612], ["Si", 0.8333, 0.5, 0.1612], ["Si", 0.0, 0.8333, 0.1612], ["Si", 0.0, 0.3333, 0.1612], ["C", 1.0, 0.5, 0.1745], ["C", 0.1667, 0.8333, 0.1745], ["C", 0.0, 0.0, 0.1745], ["C", 0.1667, 0.3333, 0.1745], ["C", 0.3333, 0.6667, 0.1745], ["C", 0.3333, 0.1667, 0.1745], ["C", 0.5, 0.5, 0.1745], ["C", 0.6667, 0.8333, 0.1745], ["C", 0.5, 1.0, 0.1745], ["C", 0.6667, 0.3333, 0.1745], ["C", 0.8333, 0.6667, 0.1745], ["C", 0.8333, 0.1667, 0.1745], ["Si", 1.0, 0.5, 0.215], ["Si", 0.1667, 0.8333, 0.215], ["Si", 0.0, 0.0, 0.215], ["Si", 0.1667, 0.3333, 0.215], ["Si", 0.3333, 0.6667, 0.215], ["Si", 0.3333, 0.1667, 0.215], ["Si", 0.5, 0.5, 0.215], ["Si", 0.6667, 0.8333, 0.215], ["Si", 0.5, 1.0, 0.215], ["Si", 0.6667, 0.3333, 0.215], ["Si", 0.8333, 0.6667, 0.215], ["Si", 0.8333, 0.1667, 0.215], ["C", 0.1667, 0.6667, 0.2284], ["C", 0.3333, 0.0, 0.2284], ["C", 0.1667, 0.1667, 0.2284], ["C", 0.3333, 0.5, 0.2284], ["C", 0.5, 0.8333, 0.2284], ["C", 0.5, 0.3333, 0.2284], ["C", 0.6667, 0.6667, 0.2284], ["C", 0.8333, 0.0, 0.2284], ["C", 0.6667, 0.1667, 0.2284], ["C", 0.8333, 0.5, 0.2284], ["C", 0.0, 0.8333, 0.2284], ["C", 0.0, 0.3333, 0.2284], ["H", 0.1667, 0.6667, 0.2513], ["H", 0.3333, 0.0, 0.2513], ["H", 0.1667, 0.1667, 0.2513], ["H", 0.3333, 0.5, 0.2513], ["H", 0.5, 0.8333, 0.2513], ["H", 0.5, 0.3333, 0.2513], ["H", 0.6667, 0.6667, 0.2513], ["H", 0.8333, 0.0, 0.2513], ["H", 0.6667, 0.1667, 0.2513], ["H", 0.8333, 0.5, 0.2513], ["H", 0.0, 0.8333, 0.2513], ["H", 0.0, 0.3333, 0.2513], ["O", 0.0132, 0.516, 0.9638], ["O", 0.2093, 0.9421, 0.7706], ["La", 0.011, 0.7669, 0.8742], ["In", 0.1574, 0.5039, 0.6462], ["O", 0.0902, 0.1167, 0.6793], ["O", 0.7389, 0.0212, 0.7146], ["In", 0.6577, 0.1283, 0.6422], ["La", 0.7771, 0.6182, 0.721], ["In", 0.3279, 0.8215, 0.7707], ["In", 0.5327, 0.0058, 0.7044], ["In", 0.9178, 0.2597, 0.8831], ["O", 0.105, 0.2825, 0.9046], ["La", 0.4173, 0.5326, 0.8568], ["O", 0.5341, 0.0889, 0.745], ["O", 0.5143, 0.9277, 0.7959], ["O", 0.6736, 0.8403, 0.9645], ["O", 0.6693, 0.32, 0.9636], ["O", 0.3556, 0.2775, 0.8512], ["O", 0.8366, 0.6183, 0.9068], ["O", 0.7798, 0.3113, 0.9089], ["O", 0.8468, 0.6338, 0.7703], ["In", 0.1938, 0.9922, 0.9354], ["O", 0.0006, 0.8348, 0.705], ["O", 0.9947, 0.3269, 0.6704], ["In", 0.0178, 0.2419, 0.8147], ["In", 0.3325, 0.8483, 0.647], ["In", 0.1, 0.562, 0.8293], ["O", 0.8769, 0.6701, 0.8303], ["O", 0.3067, 0.1819, 0.7272], ["O", 0.4637, 0.3441, 0.6739], ["O", 0.5498, 0.5927, 0.8149], ["O", 0.3446, 0.1784, 0.6195], ["O", 0.1481, 0.3191, 0.9652], ["In", 0.2085, 0.951, 0.7225], ["In", 0.3725, 0.816, 0.8903], ["In", 0.997, 0.163, 0.6443], ["O", 0.3159, 0.9914, 0.6786], ["O", 0.3396, 0.6736, 0.6213], ["O", 0.658, 0.2051, 0.6815], ["In", 0.373, 0.4106, 0.7042], ["La", 0.9806, 0.8821, 0.7969], ["In", 0.2031, 0.6839, 0.9442], ["O", 0.1242, 0.9732, 0.839], ["O", 0.6718, 0.8481, 0.6199], ["O", 0.5153, 0.784, 0.8651], ["O", 0.9298, 0.3655, 0.8436], ["O", 0.8343, 0.1633, 0.6191], ["O", 0.5115, 0.5217, 0.6224], ["La", 0.6419, 0.9846, 0.8378], ["La", 0.3579, 0.1276, 0.8141], ["O", 0.5311, 0.4794, 0.7362], ["O", 0.5084, 0.0343, 0.9006], ["In", 0.7032, 0.5345, 0.8053], ["O", 0.1645, 0.3364, 0.621], ["O", 0.3684, 0.6619, 0.7524], ["O", 0.7948, 0.0576, 0.9089], ["O", 0.0022, 0.996, 0.6214], ["La", 0.3321, 0.3769, 0.9315], ["La", 0.3705, 0.4898, 0.7792], ["O", 0.8075, 0.5239, 0.6763], ["In", 0.5526, 0.7169, 0.6527], ["O", 0.3112, 0.1668, 0.9058], ["O", 0.1251, 0.6443, 0.7885], ["O", 0.8355, 0.1663, 0.9646], ["La", 0.7365, 0.0632, 0.7639], ["La", 0.5385, 0.255, 0.8833], ["In", 0.244, 0.6213, 0.7127], ["O", 0.8238, 0.6531, 0.9644], ["O", 0.7559, 0.3846, 0.7348], ["O", 0.3603, 0.5709, 0.6795], ["In", 0.5326, 0.28, 0.7455], ["La", 0.6926, 0.7099, 0.9279], ["O", 0.0032, 0.5147, 0.6202], ["O", 0.4926, 0.9882, 0.9644], ["O", 0.3418, 0.6472, 0.9214], ["O", 0.1771, 0.2118, 0.7898], ["In", 0.1469, 0.1312, 0.8735], ["O", 0.1681, 0.6748, 0.6709], ["O", 0.3244, 0.1687, 0.9641], ["O", 0.1707, 0.8414, 0.6196], ["O", 0.3235, 0.8419, 0.7239], ["O", 0.523, 0.5032, 0.8989], ["O", 0.1705, 0.8318, 0.9669], ["O", 0.9386, 0.9914, 0.7465], ["O", 0.812, 0.6448, 0.6201], ["In", 0.8826, 0.9545, 0.7016], ["O", 0.2072, 0.39, 0.7304], ["O", 0.7312, 0.7539, 0.6809], ["O", 0.5407, 0.1384, 0.8426], ["O", 0.8347, 0.0102, 0.8039], ["In", 0.9704, 0.1194, 0.9363], ["O", 0.022, 0.9642, 0.9059], ["La", 0.987, 0.7491, 0.6544], ["In", 0.9493, 0.4932, 0.7635], ["In", 0.8279, 0.4821, 0.9385], ["O", 0.9715, 0.1378, 0.8543], ["O", 0.5312, 0.9002, 0.6667], ["In", 0.6397, 0.4557, 0.6454], ["O", 0.1944, 0.7119, 0.8605], ["O", 0.0114, 0.9944, 0.9647], ["O", 0.0268, 0.5413, 0.722], ["O", 0.5113, 0.5206, 0.9642], ["O", 0.9293, 0.2974, 0.7782], ["O", 0.6671, 0.3143, 0.6198], ["O", 0.4843, 0.0003, 0.6175], ["In", 0.8613, 0.3726, 0.6955], ["In", 0.288, 0.1489, 0.6602], ["O", 0.1946, 0.817, 0.9122], ["In", 0.6576, 0.1031, 0.9349], ["In", 0.125, 0.1859, 0.7468], ["O", 0.5369, 0.3386, 0.7888], ["O", 0.2216, 0.4577, 0.8221]]}, "definitions": "The barrier for holes is the channel's valence edge less the insulator's, and that for electrons is the insulator's conduction edge less the channel's. By our own rule, the glass's valence edge passes over one filled level for every 20 anions, which in oxides usually puts it 0.2 to 0.7 eV under the highest, and with nitrogen can put it further. Its conduction edge passes over up to as many empty levels that are spread over fewer than ten atoms.", "run_times": ["r²SCAN and HSE06 on the channel's crystal (8 atoms): 8 s on 16 vCPUs (Intel Xeon).", "melt, quench and vibrations of the glass with PET-MAD, 6 runs (110 atoms): 1,729 to 2,575 s each on 4 vCPUs (AMD EPYC).", "r²SCAN relaxation of the glass in the DFT code, 6 runs (110 atoms): 214 to 796 s each on 16 vCPUs (AMD EPYC, Intel Xeon).", "levels of the glass in the DFT code, once with HSE06 and twice with dielectric-dependent PBE0, 6 runs (110 atoms): 312 to 891 s each on 16 vCPUs (AMD EPYC, Intel Xeon).", "melt and quench of the insulator on the channel with PET-MAD, 10 runs (280 atoms): 978 to 2,287 s each on 16 vCPUs (AMD EPYC).", "r²SCAN relaxation of the stack in the DFT code, 10 runs (376 atoms): 266 to 1,070 s each on 16 vCPUs (AMD EPYC, Intel Xeon)."]}